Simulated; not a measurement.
{"series": "MoH2Cp2* + O* → MoH2(cyclo[CCHCHCHCH])(Cp)* + OH* (Cp is cyclopentadienyl, C5H5), on the clean faces of conductors", "what_changes": "the face", "about": "These values are gathered from the members' own records, and the series may have further members that aren't given here. A pair of members is compared in the methods that have both. The methods disagree on it if two put it in opposite orders, each by more than any stated margin, and it's otherwise too close to tell if one is within that margin. Signs are counted likewise. A percentage is null where the mean size is within the margin. Agreement between methods doesn't show that they're right.", "quantities": [{"quantity": "the reaction's energy, in eV", "methods_and_checks": ["Plane-wave PAW DFT. rev-vdW-DF2 made the structures and vibrations, from starts that learned potentials proposed, and r²SCAN+rVV10, optB88-vdW and RPBE are single points on those structures. optB88-vdW is close kin to rev-vdW-DF2, so their agreement shows little, and RPBE has no dispersion, so it binds large fragments too weakly. A star marks what is adsorbed. Each fragment is alone in its cell on a clean face, where a film that grows is crowded and rough. Energies are electronic, with no zero-point energy unless they say so. Against 9 binding energies of H, O and small molecules on Ru, Rh and Ir, derived from measurements, the mean absolute error was 0.33 eV (29% of the mean size) in rev-vdW-DF2, 0.49 (43%) in r²SCAN+rVV10, 0.33 (29%) in optB88-vdW and 0.29 (25%) in RPBE. In rev-vdW-DF2, all of them were too strong. RPBE's error is mostly that of NH₃ and two alkanes, which it binds too weakly or not at all. In rev-vdW-DF2, 7 differences between them of over 0.2 eV (0.61 on average) were 25% off, and 100% had the right sign. So rev-vdW-DF2 missed our pass mark (0.2 eV and 25%, with differences under 50% off and 85% right in sign). Trends between faces are barely tested. No measured case had a halogen, a precursor or a large ligand, or was on Mo or a compound. In all 26 whole reactions that were checked against tabulated enthalpies (of metal halides, carbonyls and RuO₄), all four methods put the way from the gaseous precursor to the film too far uphill, by a mean 1.6 to 1.9 eV a molecule (47% to 57% of the mean size). Their spread doesn't show this error, and how it's shared among the steps is unknown."], "members": [{"member": "Mo(110)", "note": "MoH2Cp2* has a ring that lies on the slab, and holds its Mo by only one carbon, so it's well on the way to splitting. MoH2(cyclo[CCHCHCHCH])(Cp)* has a ring that lies on the slab, and holds its Mo by only one carbon, so it's well on the way to splitting.", "rev-vdW-DF2": 0.38, "r²SCAN+rVV10": 0.32, "optB88-vdW": 0.36, "RPBE": 0.19}, {"member": "Mo(111)", "note": "MoH2Cp2* has a ring that lies on the slab, and holds its Mo by only one carbon, so it's well on the way to splitting. MoH2(cyclo[CCHCHCHCH])(Cp)* has a ring that lies on the slab, and holds its Mo by only one carbon, so it's well on the way to splitting.", "rev-vdW-DF2": 0.31, "r²SCAN+rVV10": 0.25, "optB88-vdW": 0.22, "RPBE": -0.04}, {"member": "Mo(321)", "note": "MoH2Cp2* has a ring that lies on the slab, and holds its Mo by only one carbon, so it's well on the way to splitting. MoH2(cyclo[CCHCHCHCH])(Cp)* has a ring that lies on the slab, and holds its Mo by only one carbon, so it's well on the way to splitting.", "rev-vdW-DF2": -0.7, "r²SCAN+rVV10": -0.79, "optB88-vdW": -0.5, "RPBE": -0.22}], "agreement": {"margin": 0.05, "all methods but RPBE": {"on_each_member's_sign": {"agree": 3, "disagree": 0}, "on_each_pair's_order": {"agree": 3, "disagree": 0}}, "all methods": {"on_each_member's_sign": {"agree": 2, "disagree": 0, "too_close_to_tell": 1}, "on_each_pair's_order": {"agree": 3, "disagree": 0}}, "r²SCAN+rVV10 against rev-vdW-DF2": {"on_each_member's_sign": {"agree": 3, "disagree": 0}, "on_each_pair's_order": {"agree": 3, "disagree": 0}, "mean_difference": -0.07, "mean_absolute_difference_as_percent_of_the_mean_size": 15.1, "mean_absolute_difference_in_changes_between_members_as_percent_of_their_mean_size": 2.8}, "optB88-vdW against rev-vdW-DF2": {"on_each_member's_sign": {"agree": 3, "disagree": 0}, "on_each_pair's_order": {"agree": 3, "disagree": 0}, "mean_difference": 0.03, "mean_absolute_difference_as_percent_of_the_mean_size": 22.3, "mean_absolute_difference_in_changes_between_members_as_percent_of_their_mean_size": 26.9}, "RPBE against rev-vdW-DF2": {"on_each_member's_sign": {"agree": 2, "disagree": 0, "too_close_to_tell": 1}, "on_each_pair's_order": {"agree": 3, "disagree": 0}, "mean_difference": -0.02, "mean_absolute_difference_as_percent_of_the_mean_size": 73.4, "mean_absolute_difference_in_changes_between_members_as_percent_of_their_mean_size": 76.9}}}, {"quantity": "the barrier, as the rise from the reactants to the highest of them, the top and the products, in eV", "methods_and_checks": ["Plane-wave PAW DFT. rev-vdW-DF2 made the structures and vibrations, from starts that learned potentials proposed, and r²SCAN+rVV10, optB88-vdW and RPBE are single points on those structures. optB88-vdW is close kin to rev-vdW-DF2, so their agreement shows little, and RPBE has no dispersion, so it binds large fragments too weakly. A star marks what is adsorbed. Each fragment is alone in its cell on a clean face, where a film that grows is crowded and rough. Energies are electronic, with no zero-point energy unless they say so. Against 15 barriers of small molecules on Ru, Rh, Ir and NiAl, derived from measurements (three are those of functionals that match molecular beams, one of them RPBE), the mean absolute error was 0.41 eV (46% of the mean size) in rev-vdW-DF2, 0.50 (55%) in r²SCAN+rVV10, 0.35 (39%) in optB88-vdW and 0.16 (18%) in RPBE. On average rev-vdW-DF2 put the 7 from the gas 0.56 eV (77%) too low, the 5 splittings on the surface 0.29 eV (31%) too low and the 3 recombinations 0.28 eV (22%) too high. In rev-vdW-DF2, 29 differences between them of over 0.2 eV (0.87 on average) were 58% off, and 86% had the right sign. So rev-vdW-DF2 missed our pass mark (0.2 eV and 25%, with differences under 50% off and 85% right in sign). RPBE met it. Trends between faces are barely tested. No measured case had a halogen, a precursor or a large ligand, or was on Mo or a silicide. In all 26 whole reactions that were checked against tabulated enthalpies (of metal halides, carbonyls and RuO₄), all four methods put the way from the gaseous precursor to the film too far uphill, by a mean 1.6 to 1.9 eV a molecule (47% to 57% of the mean size). Their spread doesn't show this error, and how it's shared among the steps is unknown."], "members": [{"member": "Mo(110)", "note": "MoH2Cp2* has a ring that lies on the slab, and holds its Mo by only one carbon, so it's well on the way to splitting. MoH2(cyclo[CCHCHCHCH])(Cp)* has a ring that lies on the slab, and holds its Mo by only one carbon, so it's well on the way to splitting.", "rev-vdW-DF2": 1.55, "r²SCAN+rVV10": 1.65, "optB88-vdW": 1.55, "RPBE": 1.58}, {"member": "Mo(111)", "note": "Further bonds part past its top. MoH2Cp2* has a ring that lies on the slab, and holds its Mo by only one carbon, so it's well on the way to splitting. MoH2(cyclo[CCHCHCHCH])(Cp)* has a ring that lies on the slab, and holds its Mo by only one carbon, so it's well on the way to splitting.", "rev-vdW-DF2": 1.28, "r²SCAN+rVV10": 1.25, "optB88-vdW": 1.31, "RPBE": 1.22}, {"member": "Mo(321)", "note": "MoH2Cp2* has a ring that lies on the slab, and holds its Mo by only one carbon, so it's well on the way to splitting. MoH2(cyclo[CCHCHCHCH])(Cp)* has a ring that lies on the slab, and holds its Mo by only one carbon, so it's well on the way to splitting. ", "rev-vdW-DF2": 2.18, "r²SCAN+rVV10": 2.38, "optB88-vdW": 2.06, "RPBE": 1.73}], "agreement": {"margin": 0.05, "all methods but RPBE": {"on_each_member's_sign": {"agree": 3, "disagree": 0}, "on_each_pair's_order": {"agree": 3, "disagree": 0}}, "all methods": {"on_each_member's_sign": {"agree": 3, "disagree": 0}, "on_each_pair's_order": {"agree": 3, "disagree": 0}}, "r²SCAN+rVV10 against rev-vdW-DF2": {"on_each_member's_sign": {"agree": 3, "disagree": 0}, "on_each_pair's_order": {"agree": 3, "disagree": 0}, "mean_difference": 0.09, "mean_absolute_difference_as_percent_of_the_mean_size": 6.6, "mean_absolute_difference_in_changes_between_members_as_percent_of_their_mean_size": 25.6}, "optB88-vdW against rev-vdW-DF2": {"on_each_member's_sign": {"agree": 3, "disagree": 0}, "on_each_pair's_order": {"agree": 3, "disagree": 0}, "mean_difference": -0.03, "mean_absolute_difference_as_percent_of_the_mean_size": 3.0, "mean_absolute_difference_in_changes_between_members_as_percent_of_their_mean_size": 16.7}, "RPBE against rev-vdW-DF2": {"on_each_member's_sign": {"agree": 3, "disagree": 0}, "on_each_pair's_order": {"agree": 3, "disagree": 0}, "mean_difference": -0.16, "mean_absolute_difference_as_percent_of_the_mean_size": 10.8, "mean_absolute_difference_in_changes_between_members_as_percent_of_their_mean_size": 53.3}}}]}